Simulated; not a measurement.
{"series": "Capture at the (-1/-2) level of Si on a cation's site, in several hosts", "what_changes": "the host", "about": "These values are gathered from the members' own records, and the series may have further members that aren't given here. A pair of members is compared in the methods that have both. The methods disagree on it if two put it in opposite orders, each by more than any stated margin, and it's otherwise too close to tell if one is within that margin. Signs are counted likewise. A percentage is null where the mean size is within the margin. Agreement between methods doesn't show that they're right.", "quantities": [{"quantity": "the level above the valence band, in eV", "methods_and_checks": ["DFT, in supercells of 120 to 224 sites, with the screened hybrid HSE06, r²SCAN with 1/ε∞ of exact exchange (DD-r²SCAN), the middle-range hybrid HISS and plain r²SCAN. Each has its own band edges and its own curves, along the line between the two charges' minima. A small v is a vacancy. HSE06's levels passed their lab check, missing 55 measured ones, mostly in Si, Ge and GaN, by 0.13 eV on average (10% of the gap), while HISS's and r²SCAN's failed it. HSE06's differences within a host missed by 0.14 eV, nearly their own mean size, its only three in oxides were about 0.4 eV too shallow, and no gate oxide or silicon nitride was checked."], "members": [{"member": "Si_Zr in monoclinic ZrO₂", "note": "Its own record has further notes. It's outside the gap in r²SCAN.", "HSE06": 4.86, "DD-r²SCAN": 5.46, "HISS": 5.68, "r²SCAN": 4.2}, {"member": "Si_Hf in Hf₀.₅Zr₀.₅O₂ in hafnia's polar orthorhombic form, with Hf and Zr in alternate (001) planes", "note": "Its own record has further notes.", "HSE06": 4.96, "DD-r²SCAN": 5.54, "HISS": 5.78, "r²SCAN": 4.28}, {"member": "Si_Hf in monoclinic HfO₂", "HSE06": 5.0, "DD-r²SCAN": 5.67, "HISS": 5.81, "r²SCAN": 4.33}, {"member": "Si_Hf in polar orthorhombic HfO₂", "HSE06": 5.06, "DD-r²SCAN": 5.67, "HISS": 5.88, "r²SCAN": 4.37}, {"member": "Si_Hf in hafnon, HfSiO₄", "HSE06": 5.38, "DD-r²SCAN": 6.44, "HISS": 6.28, "r²SCAN": 4.75}, {"member": "Si_Al in α-Al₂O₃", "note": "Its own record has further notes. In Si_Al(-1), Si has left its site.", "HSE06": 7.74, "DD-r²SCAN": 8.8, "HISS": 8.47, "r²SCAN": 6.87}], "agreement": {"margin": 0.03, "all methods": {"on_each_member's_sign": {"agree": 6, "disagree": 0}, "on_each_pair's_order": {"agree": 13, "disagree": 0, "too_close_to_tell": 2}}, "DD-r²SCAN against HSE06": {"on_each_member's_sign": {"agree": 6, "disagree": 0}, "on_each_pair's_order": {"agree": 14, "disagree": 0}, "mean_difference": 0.763, "mean_absolute_difference_as_percent_of_the_mean_size": 13.9, "mean_absolute_difference_in_changes_between_members_as_percent_of_their_mean_size": 24.4}, "HISS against HSE06": {"on_each_member's_sign": {"agree": 6, "disagree": 0}, "on_each_pair's_order": {"agree": 14, "disagree": 0}, "mean_difference": 0.817, "mean_absolute_difference_as_percent_of_the_mean_size": 14.8, "mean_absolute_difference_in_changes_between_members_as_percent_of_their_mean_size": 5.6}, "r²SCAN against HSE06": {"on_each_member's_sign": {"agree": 6, "disagree": 0}, "on_each_pair's_order": {"agree": 15, "disagree": 0}, "mean_difference": -0.7, "mean_absolute_difference_as_percent_of_the_mean_size": 12.7, "mean_absolute_difference_in_changes_between_members_as_percent_of_their_mean_size": 8.3}}}, {"quantity": "the mean of the two charges' relaxation energies, in eV", "methods_and_checks": ["DFT, in supercells of 120 to 224 sites, with the screened hybrid HSE06, r²SCAN with 1/ε∞ of exact exchange (DD-r²SCAN), the middle-range hybrid HISS and plain r²SCAN. Each has its own band edges and its own curves, along the line between the two charges' minima. A small v is a vacancy. These missed their lab check: 20 in HSE06, mostly in GaN, were too large by 0.17 eV on average (53% of their mean), as an offset and not a factor, though changes within a host were good to 28%."], "members": [{"member": "Si_Zr in monoclinic ZrO₂", "note": "Its own record has further notes.", "HSE06": 1.05, "DD-r²SCAN": 1.08, "HISS": 1.2, "r²SCAN": 0.81}, {"member": "Si_Hf in Hf₀.₅Zr₀.₅O₂ in hafnia's polar orthorhombic form, with Hf and Zr in alternate (001) planes", "note": "Its own record has further notes.", "HSE06": 1.17, "DD-r²SCAN": 1.23, "HISS": 1.33, "r²SCAN": 0.98}, {"member": "Si_Hf in monoclinic HfO₂", "HSE06": 1.15, "DD-r²SCAN": 1.2, "HISS": 1.28, "r²SCAN": 0.99}, {"member": "Si_Hf in polar orthorhombic HfO₂", "HSE06": 1.25, "DD-r²SCAN": 1.31, "HISS": 1.39, "r²SCAN": 1.1}, {"member": "Si_Hf in hafnon, HfSiO₄", "HSE06": 1.57, "DD-r²SCAN": 1.62, "HISS": 1.67, "r²SCAN": 1.45}, {"member": "Si_Al in α-Al₂O₃", "note": "Its own record has further notes. In Si_Al(-1), Si has left its site. HSE06's, DD-r²SCAN's, HISS's and r²SCAN's rest on an extended curve.", "HSE06": 2.49, "DD-r²SCAN": 2.7, "HISS": 2.73, "r²SCAN": 2.36}], "agreement": {"margin": 0.03, "all methods": {"on_each_member's_sign": {"agree": 6, "disagree": 0}, "on_each_pair's_order": {"agree": 14, "disagree": 0}}, "DD-r²SCAN against HSE06": {"on_each_member's_sign": {"agree": 6, "disagree": 0}, "on_each_pair's_order": {"agree": 14, "disagree": 0}, "mean_difference": 0.0767, "mean_absolute_difference_as_percent_of_the_mean_size": 5.3, "mean_absolute_difference_in_changes_between_members_as_percent_of_their_mean_size": 11.0}, "HISS against HSE06": {"on_each_member's_sign": {"agree": 6, "disagree": 0}, "on_each_pair's_order": {"agree": 14, "disagree": 0}, "mean_difference": 0.153, "mean_absolute_difference_as_percent_of_the_mean_size": 10.6, "mean_absolute_difference_in_changes_between_members_as_percent_of_their_mean_size": 9.4}, "r²SCAN against HSE06": {"on_each_member's_sign": {"agree": 6, "disagree": 0}, "on_each_pair's_order": {"agree": 14, "disagree": 0}, "mean_difference": -0.165, "mean_absolute_difference_as_percent_of_the_mean_size": 11.4, "mean_absolute_difference_in_changes_between_members_as_percent_of_their_mean_size": 9.3}}}, {"quantity": "the classical barrier to capturing an electron, in eV, where the level is in the gap and the curves give one under 2.5", "methods_and_checks": ["DFT, in supercells of 120 to 224 sites, with the screened hybrid HSE06, r²SCAN with 1/ε∞ of exact exchange (DD-r²SCAN), the middle-range hybrid HISS and plain r²SCAN. Each has its own band edges and its own curves, along the line between the two charges' minima. A small v is a vacancy. These missed their lab check: half of 16 in HSE06 were 0.12 to 2.3 eV where the measured activation energy is under 0.09, so a high one doesn't show that the real capture is slow."], "members": [{"member": "Si_Zr in monoclinic ZrO₂", "note": "Its own record has further notes.", "HSE06": 0.08, "DD-r²SCAN": 0.05}, {"member": "Si_Hf in Hf₀.₅Zr₀.₅O₂ in hafnia's polar orthorhombic form, with Hf and Zr in alternate (001) planes", "note": "Its own record has further notes.", "HSE06": 0.04, "DD-r²SCAN": 0.02, "HISS": 0.06}, {"member": "Si_Hf in monoclinic HfO₂", "HSE06": 0.03, "DD-r²SCAN": 0.01, "HISS": 0.05}, {"member": "Si_Hf in polar orthorhombic HfO₂", "HSE06": 0.0, "DD-r²SCAN": 0.0, "HISS": 0.01, "r²SCAN": 0.05}, {"member": "Si_Hf in hafnon, HfSiO₄", "HSE06": 0.03, "DD-r²SCAN": 0.07, "HISS": 0.02, "r²SCAN": 0.0}, {"member": "Si_Al in α-Al₂O₃", "note": "Its own record has further notes. In Si_Al(-1), Si has left its site. HSE06's and r²SCAN's rest on an extended curve."}]}, {"quantity": "the classical barrier to capturing a hole, in eV, where the level is in the gap and the curves give one under 2.5", "methods_and_checks": ["DFT, in supercells of 120 to 224 sites, with the screened hybrid HSE06, r²SCAN with 1/ε∞ of exact exchange (DD-r²SCAN), the middle-range hybrid HISS and plain r²SCAN. Each has its own band edges and its own curves, along the line between the two charges' minima. A small v is a vacancy. These missed their lab check: half of 16 in HSE06 were 0.12 to 2.3 eV where the measured activation energy is under 0.09, so a high one doesn't show that the real capture is slow."], "members": [{"member": "Si_Zr in monoclinic ZrO₂", "note": "Its own record has further notes. HSE06's is over 2.5."}, {"member": "Si_Hf in Hf₀.₅Zr₀.₅O₂ in hafnia's polar orthorhombic form, with Hf and Zr in alternate (001) planes", "note": "Its own record has further notes. HSE06's is over 2.5."}, {"member": "Si_Hf in monoclinic HfO₂", "note": "HSE06's is over 2.5. r²SCAN's rests on an extended curve."}, {"member": "Si_Hf in polar orthorhombic HfO₂", "note": "HSE06's is over 2.5."}, {"member": "Si_Hf in hafnon, HfSiO₄", "note": "HSE06's is over 2.5. r²SCAN's rests on an extended curve."}, {"member": "Si_Al in α-Al₂O₃", "note": "Its own record has further notes. In Si_Al(-1), Si has left its site. HSE06's is over 2.5."}]}]}